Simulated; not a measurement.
{"material": "amorphous SiO₂/largely crystalline HfO₂ with an oxide layer of 75% La and 25% P", "family": "dipole layers between amorphous silica and largely crystalline hafnia", "design": {"dopant": "La", "codopant": "P", "share": 25}, "added_cations_1e14_per_cm2": {"La": 5.44, "P": 1.81}, "method": "Learned potentials made this structure. NEP89 quenched the two films, and PET-MAD relaxed them, and then, with every mass set to 25 u, melted the middle of the stack at 5000 K, held it at 3200 K for 4.5 ps, cooled it to 1400 K in 9 ps and then to 100 K, and relaxed it. r²SCAN at 500 eV (PAW, Γ point, dipole correction) then relaxed it for up to 12 steps, towards 0.12 eV/Å. Atoms tagged 0 stayed where the potentials put them, and those tagged 2 moved as one body. The undoped stacks' and crystalline oxides' values were calculated beforehand in the DFT code, with the same PAW files. A threshold shift is the vacuum step of a blank, which is the same stack with a layer of HfO₂, less this stack's. In trials with P alone, no chain of bonds joined the silica to the hafnia in 3 of 16 cells. The shift of such a cell is that of two separate faces with the oxide between them, and not of a bonded gate stack.", "check_against_measurements": "This method missed its check: for six elements, differences between mean shifts were 0.32 V off, where 0.25 was allowed and predicting no change gives 0.44. That supports a large change's direction, and not its size. The other quantities are unchecked. No measured shift was compared for P.", "limits": "There is no silicon channel, gate metal or fixed charge, and the layer was put at the interface by hand. The potentials have no explicit long-range electrostatics. PET-MAD's energies favour large dipoles more than r²SCAN's do, so it probably exaggerates differences between layers. The slab's free faces can set its gap. The melt's height is fixed by an assumed volume for each oxide, which the added thickness mostly repeats.", "note": "This is one small glass. Its step scatters from glass to glass by 0.6 to 1.2 V, depending on the layer, so only the mean of many is a prediction. A state's shares are as the DFT code divides it among the atoms, and another division would give other shares.", "zero_of_the_shifts": "The blank only adds HfO₂ to HfO₂, which should shift nothing, yet its vacuum step lies 0.26 ± 0.05 V from that of the stack with no layer, for an unknown cause. So the zero of these shifts is unsure by about that much, and those from the blank were mostly more negative than the measured ones.", "threshold_shift_of_all_cells_V": {"mean": -0.515, "standard_error": 0.074, "cells": 128, "mean_from_the_stack_with_no_layer": -0.25}, "r2SCAN": {"vacuum_step_hafnia_less_silica_eV": -2.43, "slab_gap_eV": 3.361, "highest_filled_state_shares": {"O": 0.95, "Si": 0.03, "Hf": 0.0, "La": 0.02, "P": 0.0}, "lowest_empty_state_shares": {"O": 0.4, "Si": 0.0, "Hf": 0.59, "La": 0.0, "P": 0.0}, "threshold_shift_V": 0.808, "largest_force_left_eV_per_angstrom": 0.073, "dopants": {"La": {"effective_coordination_number": 4.9, "oxygen_bond_angstrom": 2.399, "share_of_its_oxygens_on_Si": 0.31, "share_of_its_oxygens_on_Hf": 0.54}, "P": {"effective_coordination_number": 3.94, "oxygen_bond_angstrom": 1.544, "share_of_its_oxygens_on_Si": 0.0, "share_of_its_oxygens_on_Hf": 0.5}}, "Si_O_Si_bridges": 44, "oxygens_on_one_Si": 8, "O_O_bonds": 0}, "structure_from_the_learned_potentials": {"cell_angstrom": [10.5, 10.5, 30.0], "elements": "O Si O Si O O O Si Si Si Si O O O O O O O Si O O O O O O O O Si Si O O O Si Si Si Si O O O O O Si O Si Si O O Si O O O Si Si Si O O Si O O O O O O O O O O Si Si O O Si O O O O Hf O Hf O Hf O O O O O O O Hf O O O O Hf O Hf Hf Hf Hf Hf O O O O O O O O Hf Hf O O O O O O O O Hf Hf O O Hf O Hf O O Hf O Hf O Hf O O Hf O Hf O Hf Hf O Hf O O La O P La O O O O La O O O O La O La O O P O La O", "tags": "1110001101110111100011001101110100101100111100011110000000010000010000011221121111111212211212212211222212111121112221121222222221121121221211221111111111111111111111", "positions_angstrom": [[8.174, 3.686, 11.802], [3.164, 0.087, 12.535], [8.421, 1.361, 10.406], [8.991, 2.382, 6.507], [5.299, 9.043, 7.406], [9.316, 6.219, 5.421], [4.041, 1.785, 16.515], [0.52, 0.497, 13.541], [4.609, 7.704, 7.989], [1.744, 3.515, 11.01], [2.47, 2.852, 13.614], [10.136, 0.277, 14.865], [9.418, 9.768, 7.769], [10.395, 7.994, 12.434], [6.895, 5.652, 9.755], [4.314, 5.101, 9.743], [4.883, 7.592, 9.576], [3.86, 3.095, 8.295], [1.38, 1.75, 6.866], [6.755, 5.609, 5.414], [2.359, 3.967, 12.444], [1.849, 4.533, 9.787], [10.026, 8.776, 5.42], [5.055, 3.831, 6.155], [6.419, 2.547, 10.088], [2.553, 0.001, 11.011], [8.08, 2.36, 7.861], [5.427, 6.155, 10.26], [9.538, 4.451, 11.434], [8.112, 9.118, 11.612], [10.437, 7.407, 7.619], [1.94, 10.122, 13.581], [5.292, 5.45, 6.087], [2.692, 6.386, 6.438], [2.722, 0.979, 9.648], [8.342, 5.941, 9.047], [5.447, 6.392, 11.826], [9.447, 5.376, 10.086], [0.071, 2.704, 6.78], [8.96, 0.892, 5.803], [2.745, 2.32, 10.572], [9.772, 6.849, 13.404], [0.16, 3.293, 11.197], [9.69, 9.173, 11.532], [9.948, 10.167, 6.27], [8.339, 5.241, 7.606], [8.464, 3.611, 5.588], [7.412, 1.617, 9.134], [10.28, 0.084, 12.179], [10.005, 5.338, 12.716], [2.742, 3.719, 14.942], [4.161, 2.634, 6.772], [5.199, 0.071, 7.921], [8.218, 5.172, 5.987], [0.951, 0.298, 6.268], [2.693, 2.35, 6.101], [10.4, 7.28, 5.988], [2.547, 5.174, 7.531], [3.906, 0.121, 8.9], [10.264, 8.879, 10.011], [8.208, 7.57, 8.888], [5.4, 6.366, 7.454], [3.919, 6.022, 5.404], [6.625, 0.3, 8.629], [1.715, 1.569, 8.43], [4.541, 9.88, 12.853], [4.995, 1.237, 6.795], [9.597, 8.398, 8.619], [3.162, 4.442, 8.859], [3.12, 7.67, 7.332], [1.366, 6.71, 5.586], [7.435, 2.297, 11.399], [6.1, 9.233, 14.979], [1.796, 9.616, 24.592], [1.797, 6.119, 24.596], [0.03, 0.773, 18.877], [3.904, 0.999, 20.571], [1.794, 2.616, 24.592], [6.688, 10.264, 19.356], [5.084, 4.642, 18.738], [9.407, 0.668, 20.544], [2.576, 7.857, 18.763], [5.371, 6.101, 20.885], [8.065, 6.35, 19.914], [4.025, 7.103, 15.936], [4.201, 4.369, 22.582], [6.388, 6.488, 16.968], [9.451, 4.374, 22.581], [2.947, 7.867, 24.168], [5.392, 9.775, 20.901], [8.226, 9.406, 20.309], [9.454, 7.866, 22.583], [7.644, 4.024, 18.136], [2.943, 0.867, 24.165], [6.722, 0.869, 22.779], [1.38, 6.038, 19.04], [0.361, 9.617, 23.063], [5.612, 6.118, 23.067], [3.952, 7.867, 20.403], [9.407, 7.714, 20.487], [9.448, 0.873, 22.58], [1.476, 4.369, 22.778], [9.487, 9.621, 24.531], [9.485, 2.621, 24.532], [0.212, 9.524, 20.886], [9.489, 6.118, 24.538], [8.717, 4.076, 15.867], [0.153, 6.161, 20.92], [1.213, 2.748, 19.03], [6.357, 6.149, 18.904], [6.726, 4.37, 22.776], [7.764, 1.441, 19.817], [5.217, 2.627, 20.951], [6.929, 9.575, 17.59], [4.197, 0.868, 22.582], [7.048, 6.118, 24.595], [4.238, 9.619, 24.54], [1.557, 5.973, 16.981], [1.345, 9.446, 19.053], [8.193, 0.869, 24.164], [0.055, 7.798, 18.868], [4.238, 6.116, 24.536], [8.197, 7.868, 24.166], [1.481, 7.868, 22.776], [2.944, 4.366, 24.166], [7.045, 2.62, 24.593], [6.728, 7.867, 22.778], [5.608, 2.62, 23.066], [7.047, 9.617, 24.593], [10.15, 0.869, 16.76], [10.452, 2.484, 20.814], [5.609, 9.617, 23.067], [0.049, 4.374, 18.894], [5.335, 7.917, 18.928], [0.358, 2.619, 23.063], [2.856, 6.086, 20.511], [8.195, 4.369, 24.166], [1.472, 0.868, 22.776], [3.981, 4.315, 20.406], [0.36, 6.119, 23.066], [2.868, 9.695, 20.486], [5.589, 8.315, 16.628], [4.203, 7.874, 22.585], [4.235, 2.618, 24.535], [6.468, 8.145, 12.78], [4.975, 0.889, 18.714], [3.894, 0.729, 17.559], [1.947, 8.028, 15.793], [6.812, 1.641, 12.714], [0.902, 9.733, 17.067], [8.257, 7.064, 13.788], [3.514, 1.641, 13.22], [4.258, 4.737, 16.516], [1.004, 2.083, 13.677], [6.342, 3.22, 16.092], [2.602, 4.231, 18.715], [2.626, 0.89, 18.484], [8.704, 4.07, 20.286], [3.967, 9.813, 16.98], [5.696, 0.947, 14.477], [8.322, 1.856, 16.916], [0.319, 6.752, 14.672], [7.73, 3.319, 16.751], [0.751, 2.441, 16.972], [0.399, 4.554, 15.534], [2.652, 2.564, 20.568]]}, "structure_after_r2SCAN": {"cell_angstrom": [10.5, 10.5, 30.0], "elements": "O Si O Si O O O Si Si Si Si O O O O O O O Si O O O O O O O O Si Si O O O Si Si Si Si O O O O O Si O Si Si O O Si O O O Si Si Si O O Si O O O O O O O O O O Si Si O O Si O O O O Hf O Hf O Hf O O O O O O O Hf O O O O Hf O Hf Hf Hf Hf Hf O O O O O O O O Hf Hf O O O O O O O O Hf Hf O O Hf O Hf O O Hf O Hf O Hf O O Hf O Hf O Hf Hf O Hf O O La O P La O O O O La O O O O La O La O O P O La O", "tags": "1110001101110111100011001101110100101100111100011110000000010000010000011221121111111212211212212211222212111121112221121222222221121121221211221111111111111111111111", "positions_angstrom": [[8.157, 3.646, 11.78], [3.156, -0.046, 12.451], [8.427, 1.34, 10.388], [8.991, 2.382, 6.507], [5.299, 9.043, 7.406], [9.316, 6.219, 5.421], [4.012, 1.318, 16.34], [0.526, 0.326, 13.46], [4.609, 7.704, 7.989], [1.713, 3.452, 10.971], [2.441, 2.676, 13.532], [10.116, 0.021, 14.743], [9.418, 9.768, 7.769], [10.385, 7.901, 12.467], [6.897, 5.652, 9.76], [4.315, 5.079, 9.737], [4.886, 7.574, 9.579], [3.86, 3.095, 8.295], [1.38, 1.75, 6.866], [6.755, 5.609, 5.414], [2.284, 3.861, 12.441], [1.854, 4.511, 9.796], [10.026, 8.776, 5.42], [5.055, 3.831, 6.155], [6.41, 2.521, 10.082], [2.511, -0.072, 10.95], [8.08, 2.36, 7.861], [5.419, 6.126, 10.248], [9.524, 4.378, 11.378], [8.138, 9.026, 11.535], [10.437, 7.407, 7.619], [1.953, 9.969, 13.509], [5.292, 5.45, 6.087], [2.692, 6.386, 6.438], [2.704, 0.948, 9.627], [8.342, 5.941, 9.047], [5.394, 6.306, 11.823], [9.446, 5.35, 10.069], [0.071, 2.704, 6.78], [8.96, 0.892, 5.803], [2.738, 2.269, 10.571], [9.722, 6.718, 13.375], [0.13, 3.211, 11.121], [9.714, 9.059, 11.502], [9.948, 10.167, 6.27], [8.339, 5.241, 7.606], [8.464, 3.611, 5.588], [7.415, 1.609, 9.125], [10.303, -0.014, 12.082], [10.015, 5.234, 12.67], [2.712, 3.454, 14.903], [4.161, 2.634, 6.772], [5.199, 0.071, 7.921], [8.218, 5.172, 5.987], [0.951, 0.298, 6.268], [2.693, 2.35, 6.101], [10.4, 7.28, 5.988], [2.547, 5.174, 7.531], [3.906, 0.121, 8.9], [10.325, 8.776, 10.003], [8.208, 7.57, 8.888], [5.4, 6.366, 7.454], [3.919, 6.022, 5.404], [6.625, 0.3, 8.629], [1.715, 1.569, 8.43], [4.535, 9.75, 12.749], [4.995, 1.237, 6.795], [9.597, 8.398, 8.619], [3.162, 4.442, 8.859], [3.12, 7.67, 7.332], [1.366, 6.71, 5.586], [7.428, 2.253, 11.378], [6.074, 9.031, 14.914], [1.709, 9.158, 24.443], [1.71, 5.66, 24.448], [-0.024, 0.348, 18.745], [3.828, 0.576, 20.418], [1.707, 2.158, 24.444], [6.637, 9.852, 19.252], [4.993, 4.271, 18.576], [9.354, 0.232, 20.399], [2.528, 7.44, 18.633], [5.312, 5.654, 20.747], [8.002, 5.94, 19.777], [4.025, 6.826, 15.748], [4.114, 3.91, 22.434], [6.343, 6.12, 16.823], [9.364, 3.916, 22.433], [2.86, 7.409, 24.019], [5.317, 9.314, 20.767], [8.165, 8.98, 20.204], [9.367, 7.408, 22.434], [7.55, 3.685, 18.009], [2.856, 0.408, 24.016], [6.635, 0.411, 22.631], [1.346, 5.62, 18.878], [0.274, 9.158, 22.914], [5.525, 5.66, 22.918], [3.896, 7.453, 20.244], [9.351, 7.282, 20.331], [9.36, 0.415, 22.431], [1.389, 3.91, 22.629], [9.4, 9.162, 24.382], [9.398, 2.162, 24.384], [0.15, 9.082, 20.746], [9.402, 5.66, 24.39], [8.661, 3.764, 15.763], [0.074, 5.712, 20.777], [1.154, 2.333, 18.878], [6.308, 5.735, 18.746], [6.639, 3.911, 22.628], [7.724, 1.024, 19.684], [5.151, 2.184, 20.806], [6.964, 9.153, 17.516], [4.11, 0.41, 22.434], [6.961, 5.66, 24.447], [4.151, 9.161, 24.392], [1.622, 5.589, 16.832], [1.278, 9.014, 18.902], [8.106, 0.41, 24.016], [0.004, 7.368, 18.718], [4.151, 5.657, 24.387], [8.11, 7.409, 24.018], [1.394, 7.409, 22.628], [2.856, 3.908, 24.018], [6.958, 2.162, 24.445], [6.641, 7.408, 22.63], [5.521, 2.161, 22.918], [6.96, 9.158, 24.444], [10.052, 0.49, 16.65], [10.392, 2.053, 20.675], [5.522, 9.159, 22.919], [-0.012, 3.969, 18.71], [5.283, 7.502, 18.783], [0.271, 2.16, 22.915], [2.795, 5.663, 20.374], [8.108, 3.91, 24.017], [1.385, 0.409, 22.627], [3.921, 3.894, 20.247], [0.273, 5.661, 22.918], [2.798, 9.281, 20.337], [5.597, 7.983, 16.487], [4.116, 7.415, 22.437], [4.148, 2.159, 24.386], [6.462, 8.065, 12.674], [4.932, 0.473, 18.57], [3.848, 0.307, 17.421], [1.943, 7.745, 15.622], [6.831, 1.56, 12.684], [0.84, 9.348, 16.93], [8.198, 6.928, 13.704], [3.501, 1.503, 13.118], [4.213, 4.546, 16.337], [0.977, 1.915, 13.618], [6.275, 2.922, 15.945], [2.528, 3.809, 18.614], [2.578, 0.5, 18.326], [8.679, 3.667, 20.125], [3.913, 9.364, 16.912], [5.69, 0.789, 14.406], [8.227, 1.528, 16.763], [0.206, 6.542, 14.682], [7.656, 2.997, 16.615], [0.662, 2.044, 16.838], [0.336, 4.267, 15.401], [2.584, 2.125, 20.434]]}, "run_times": ["melt and quench of 2 cells with the learned potential PET-MAD, 64 runs (166 atoms): 2,518 to 6,995 s each on 4 vCPUs (AMD EPYC, Intel Xeon).", "r²SCAN relaxation, 128 runs (166 atoms): 120 to 967 s each on 16 vCPUs (AMD EPYC, Intel Xeon).", "HSE06 single point, 4 runs (166 atoms): 465 to 1,938 s each on 16 vCPUs (AMD EPYC, Intel Xeon)."]}